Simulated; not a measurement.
{"formula": "C8H24La2O20P4", "space_group": "P-1", "property": "relaxed structure and formation energy", "method": {"name": "r²SCAN+rVV10", "program": "dft", "known_error": "On molecular and organic crystals with hydrogen in our tests, none with a Hubbard U, it put 14 formation energies 0.1 eV per atom below their measured enthalpies, and made volumes 5% too small, on average. Its competing phases and elements may have used any of our builds. Put on one zero, their energies agreed within 0.13 meV per atom in nine of ten, but about one magnetic run in fifty ended in another state."}, "notes": ["The hull is built from a list of measured and predicted phases of these elements, in the same method. Most of those were relaxed by a learned potential and then loosely by DFT, which in a few left the potential's cell as it was.", "The formation energy leaves out zero-point energy, which matters with so much hydrogen.", "An organic compound can lie far above the hull and still keep, since its bonds change only over high barriers.", "The groups are judged by their atoms' distances, and leave out bonds to metals.", "A label such as H1 counts that element's sites, in the structure's order.", "Our list of phases has no other structure of this formula, so none was compared.", "The gap in r²SCAN+rVV10 is typically 20 to 30% too narrow, by our tests."], "values": {"formation_energy_eV_per_atom": -1.344, "energy_above_hull_meV_per_atom": 81, "cohesive_energy_eV_per_atom": 4.75, "band_gap_eV": 4.52, "gap_is_direct": false, "least_direct_gap_eV": 4.54, "density_g_per_cm3": 2.5, "volume_Å3_per_atom": 9.65, "magnetic_order": "none", "covalent_groups_of_non_metals_per_formula_unit": {"H2O": 8, "C8H8O12P4": 1}, "dimensions_of_bonding": 2, "is_polar": false, "nearest_neighbours_Å": {"H–O": 0.96, "H–C": 1.08, "C–C": 1.39, "P–O": 1.52, "La–O": 2.45}, "neighbours": {"La": "8 O at 2.45 to 2.67 Å", "H1, H8 and H9": "1 O at 0.98 to 0.99 Å, facing 1 O at 1.68 to 1.73 Å (O–H···O 174 to 178°)", "H2, H7, H10 and H11": "1 O at 0.97 to 0.99 Å, facing 1 O at 1.78 to 1.87 Å (O–H···O 153 to 173°)", "H3": "1 O at 0.96 Å, facing 1 O at 2.98 Å (O–H···O 118°, beyond van der Waals contact)", "H4": "1 O at 1.06 Å, facing 1 O at 1.42 Å (O–H···O 172°)", "H5, H6 and H12": "1 C at 1.08 to 1.10 Å", "C1 and C2": "1 H at 1.08 Å and 2 C at 1.39 to 1.40 Å (C–C–C 120 to 121°)", "C3": "1 H at 1.10 Å, 1 C at 1.51 Å and 2 P at 1.82 Å", "C4": "3 C (2 at 1.40 and 1 at 1.51 Å)", "P1 and P2": "3 O at 1.52 to 1.56 Å and 1 C at 1.82 Å", "O1 and O7": "2 H at 0.98 to 0.99 Å (104 to 107° apart)", "O2, O3, O4 and O8": "1 P at 1.52 to 1.53 Å and 1 La at 2.45 to 2.51 Å", "O5": "1 H at 1.06 Å and 1 P at 1.56 Å", "O6 and O9": "2 H at 0.96 to 0.99 Å (106 to 107° apart) and 1 La at 2.49 to 2.59 Å", "O10": "1 P at 1.54 Å and 2 La at 2.45 and 2.67 Å"}, "lowest_mixture_of_other_formulas": [{"formula": "(H3PO4)2·H2O", "space_group": "P2_1/c", "share_of_atoms": 0.328, "formation_energy_eV_per_atom": -1.559, "structure_is_from": "the Materials Project"}, {"formula": "CH4", "space_group": "I-43m", "share_of_atoms": 0.215, "formation_energy_eV_per_atom": -0.258, "structure_is_from": "the Materials Project"}, {"formula": "LaPO4", "space_group": "P2_1/c", "share_of_atoms": 0.207, "formation_energy_eV_per_atom": -3.352, "structure_is_from": "the Materials Project"}, {"formula": "H2O", "space_group": "R-3", "share_of_atoms": 0.155, "formation_energy_eV_per_atom": -1.067, "structure_is_from": "the Materials Project"}, {"formula": "C", "share_of_atoms": 0.095}], "energy_above_that_mixture_meV_per_atom": 81}, "structure": {"cell": {"a": 6.216, "b": 9.733, "c": 10.36, "alpha": 98.67, "beta": 103.69, "gamma": 108.49}, "sites": [["La", "2i", 0.2371, 0.0268, 0.339], ["H", "2i", 0.0905, 0.6762, 0.7957], ["H", "2i", 0.1078, 0.3627, 0.343], ["H", "2i", 0.2155, 0.2271, 0.1024], ["H", "2i", 0.092, 0.5179, 0.6603], ["H", "2i", 0.0902, 0.3351, 0.8599], ["H", "2i", 0.1604, 0.4918, 0.0863], ["H", "2i", 0.2708, 0.9152, 0.8729], ["H", "2i", 0.2548, 0.7746, 0.5237], ["H", "2i", 0.3188, 0.8512, 1.0043], ["H", "2i", 0.4178, 0.1626, 0.1171], ["H", "2i", 0.3477, 0.6655, 0.5978], ["H", "2i", 0.4087, 0.6355, 0.2983], ["C", "2i", 0.2708, 0.4065, 0.9205], ["C", "2i", 0.3096, 0.4957, 0.0482], ["C", "2i", 0.4311, 0.3169, 0.7321], ["C", "2i", 0.4616, 0.41, 0.8701], ["P", "2i", 0.1826, 0.3139, 0.5961], ["P", "2i", 0.4073, 0.1255, 0.733], ["O", "2i", 0.0356, 0.4095, 0.2761], ["O", "2i", 0.0475, 0.7793, 0.3819], ["O", "2i", 0.1903, 0.0487, 0.7763], ["O", "2i", 0.2075, 0.2598, 0.4572], ["O", "2i", 0.1993, 0.4793, 0.6102], ["O", "2i", 0.2669, 0.1527, 0.1375], ["O", "2i", 0.3051, 0.8328, 0.9055], ["O", "2i", 0.3617, 0.8747, 0.1735], ["O", "2i", 0.3672, 0.7699, 0.6058], ["O", "2i", 0.388, 0.0534, 0.5861]], "relaxed_in": "r²SCAN+rVV10", "before_relaxation": {"source": "a measured one from the Crystallography Open Database", "space_group": "P-1", "cell": {"a": 6.266, "b": 9.838, "c": 10.476, "alpha": 99.73, "beta": 103.63, "gamma": 107.88}, "sites": [["La", "2i", 0.2368, 0.0223, 0.3421], ["H", "2i", 0.059, 0.662, 0.782], ["H", "2i", 0.101, 0.37, 0.334], ["H", "2i", 0.112, 0.121, 0.078], ["H", "2i", 0.113, 0.503, 0.648], ["H", "2i", 0.118, 0.344, 0.874], ["H", "2i", 0.193, 0.492, 0.086], ["H", "2i", 0.278, 0.899, 0.882], ["H", "2i", 0.279, 0.767, 0.539], ["H", "2i", 0.307, 0.841, 0.9842], ["H", "2i", 0.363, 0.161, 0.12], ["H", "2i", 0.365, 0.6797, 0.597], ["H", "2i", 0.442, 0.647, 0.297], ["C", "2i", 0.2734, 0.4057, 0.9236], ["C", "2i", 0.3163, 0.4963, 0.0513], ["C", "2i", 0.4235, 0.3131, 0.7315], ["C", "2i", 0.4583, 0.4086, 0.8704], ["P", "2i", 0.176, 0.3094, 0.5975], ["P", "2i", 0.4017, 0.1241, 0.7318], ["O", "2i", 0.0389, 0.4082, 0.2797], ["O", "2i", 0.051, 0.7781, 0.3798], ["O", "2i", 0.1855, 0.0499, 0.7725], ["O", "2i", 0.1966, 0.2504, 0.4597], ["O", "2i", 0.1973, 0.4737, 0.6104], ["O", "2i", 0.2367, 0.1386, 0.1364], ["O", "2i", 0.3149, 0.8317, 0.9062], ["O", "2i", 0.3706, 0.8761, 0.1753], ["O", "2i", 0.3804, 0.7668, 0.6049], ["O", "2i", 0.3853, 0.0504, 0.5864]]}}, "measured": ["The calculation began from the structure of COD 4302113 (Inorganic Chemistry, 2009, doi:10.1021/ic802294e)."], "notes_on_the_results": {"notes": ["DFT reaches this structure both by itself and after a learned potential has taken the relaxation's first steps. No distortion of lower symmetry was looked for, except any that an order of spins or orbitals brings, so the crystal may be unstable against one.", "Through its 8 O, La shares edges with 1 La and 1 P, and corners with 4 P. Through its 1 C and 3 O, P1 shares corners with 2 La and 1 P (P–C–P 109°). Through its 1 C and 3 O, P2 shares an edge with 1 La, and corners with 2 La and 1 P (P–C–P 109°).", "The strongest bonds, judged by their lengths, form layers and separate H₂O groups, and the shortest contact between those is H–O at 1.42 Å. Between atoms other than H it is O–O at 2.48 Å.", "The formation energy is relative to double hcp La, H₂ molecules, graphite, black P (measured enthalpies usually start from red P or else from white P, which lies higher) and O₂ molecules.", "No moments survive from a start with parallel spins.", "The band gap is indirect, from Γ to the zone-boundary point k = (0, 0.5, −0.5). The least direct gap lies at the zone-boundary point k = (0, 0.5, −0.5). Here k is in the reciprocal axes of the conventional cell."]}, "run_times": {"relaxation_and_ground_state": ["The learned potential PET-MAD, first guess at the structure, which DFT may not use (58 atoms): 44 s on 4 vCPUs (AMD EPYC).", "r²SCAN+rVV10 single point, 2 runs (58 atoms, 24 k-points, spin-polarised): 19 to 20 s each on 16 vCPUs (AMD EPYC).", "r²SCAN+rVV10 relaxation, 3 runs (58 atoms): from 28 s (72 k-points, 2 steps) to 47 s (24 k-points, 14 steps) on 16 vCPUs (AMD EPYC), summing to 1.9 min.", "r²SCAN+rVV10 single point with band energies, 2 runs (58 atoms, 24 k-points): 15 s (bands at 14 k-points) and 30 s (bands at 84 k-points) on 16 vCPUs (AMD EPYC).", "Together these used 55 vCPU-minutes."]}}